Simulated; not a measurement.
{"formula": "BaCaPd10", "space_group": "Pmmm", "property": "plasma frequency and Fermi velocity", "method": {"name": "r²SCAN", "program": "The DFT code and BoltzTraP2 26.3.1", "known_error": "In our tests on 28 metals, its plasma frequencies missed the measured ones by 13% in the median and were mostly too high, most of all in the magnets Fe and FeSn, at 1.7 and 2.6 times the measured."}, "notes": ["BoltzTraP2 interpolated the bands from 7684 irreducible k-points. The sums over the Fermi surface are at 300 K, without spin–orbit coupling. The plasma frequency is Drude's, unscreened. All electrons are taken to have one mean free path λ, which isn't calculated. Correlations that make electrons heavier are left out."], "values": {"plasma_frequency_eV": 4.12, "rms_fermi_velocity_1e5_m_per_s": 3.68, "resistivity_times_mean_free_path_1e-16_ohm_m2": 11.4, "lowest_plasma_frequency_eV": 3.66, "highest_plasma_frequency_eV": 4.8, "resistivity_times_mean_free_path_along_best_axis_1e-16_ohm_m2": 7.89, "resistivity_times_mean_free_path_along_worst_axis_1e-16_ohm_m2": 15.4}, "structure": {"cell": {"a": 4.41, "b": 5.397, "c": 9.383}, "sites": [["Ba", "1a", 0, 0, 0], ["Ca", "1g", 0, 0.5, 0.5], ["Pd", "1d", 0.5, 0, 0.5], ["Pd", "1f", 0.5, 0.5, 0], ["Pd", "2q", 0, 0, 0.3414], ["Pd", "2r", 0, 0.5, 0.1779], ["Pd", "4v", 0.5, 0.2521, 0.2561]], "relaxed_in": "r²SCAN", "starting_structure": "a calculated one from the Alexandria database"}, "ground_state": {"method": "r²SCAN", "program": "dft", "energy_above_hull_meV_per_atom": 8, "magnetic_order": "none"}, "notes_on_the_results": {"notes": ["The plasma frequency is 4.80 eV along a, 3.82 along b and 3.66 along c, with a root mean square of 4.12. On their own k-mesh, these sums have 0.90 states per eV and atom at the Fermi level.", "The resistivity times λ is 7.89 × 10⁻¹⁶ Ω m² along a, 14.1 along b and 15.4 along c, with a harmonic mean of 11.4."]}, "run_times": {"this_property": ["r²SCAN single point with band energies, 24 runs (12 atoms, 210 k-points): from 13 s (bands at 72 k-points) to 37 s (bands at 320 k-points) on 16 vCPUs (AMD EPYC), summing to 12 min.", "BoltzTraP2, band interpolation and Boltzmann transport, 5 runs (12 atoms, 8 bands): from 6 s (72 irreducible k-points) to 70 s (2,796 irreducible k-points) on 4 vCPUs (AMD EPYC), summing to 1.8 min.", "BoltzTraP2, band interpolation and Boltzmann transport (12 atoms, 8 bands, 7,684 irreducible k-points): 5.2 min on 32 vCPUs (AMD EPYC).", "Together these used 6.0 vCPU-hours."]}}